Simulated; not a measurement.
{"formula": "Rb3Sr(PO4)2", "space_group": "C2/m", "property": "orbital make-up of the electronic states", "method": {"name": "r²SCAN, with Löwdin's projections of the states", "program": "our DFT code", "known_error": "In our tests on 61 crystals, our DFT code and VASP agreed within 0.05 eV on a centre and 1 point on a share nine times in ten, but another choice of orbitals often changes a share by 10 to 60% of itself, and typically moves a centre by 0.1 eV, or by 0.3 for an early metal's d and 0.7 for a metal's p."}, "notes": ["Our DFT code projects the states on free atoms' orbitals, made orthogonal by Löwdin's method, and our own script averages over energy, so counts and shares are approximate.", "A shell's centre is the mean energy of the middle 80% of its filled states, over all its element's atoms, and its marks are the means around their 10% and 90% points. Its count includes its share of the bonds, so a formally empty shell has one too.", "What a shell has below the lowest energy that is counted, as in the 2s bands of N, O and F, is left out, so its count can be short.", "Energies are from the valence-band top, and states are counted down to −12 eV, or −17 for Rb 4p. A shell may have gaps between its marks, so its centre is a mean and needn't be a level. Weight in a distant band can pull a mark far out, and the centre too.", "The shares of the highest filled and the lowest empty state are means over any states that are degenerate with them. Those within 0.3 eV can differ, since a flatter band nearby can outweigh that state.", "The rest of the states lies in shells that aren't named, such as most elements' outer s, or in no orbital, as between the atoms. Most metals' empty p shells aren't projected on, so their neighbours' counts and shares take in part of that weight.", "The empty d shell of Sr is projected on for the shares, and not for the counts.", "The d shell of Sr is wide enough to take in part of the neighbours' states, so its weight in the filled states can be too high.", "These states are calculated without spin–orbit coupling, which would split Rb 4p.", "The remaining notes are on the crystal's structure and ground state.", "r²SCAN can choose the wrong magnetic order, or give one to a crystal that really has none."], "caution": "The crystal's structure or ground state is in some doubt; see the notes after the results.", "values": {"filled_shells": {"Rb 4p": {"electrons_per_atom": 6.0, "centre_eV": -8.85, "lower_mark_eV": -9.1, "upper_mark_eV": -8.6}, "P 3p": {"electrons_per_atom": 1.0, "centre_eV": -4.46, "lower_mark_eV": -4.9, "upper_mark_eV": -2.9}, "O 2p": {"electrons_per_atom": 5.1, "centre_eV": -2.27, "lower_mark_eV": -5.2, "upper_mark_eV": -0.3}}, "shares_within_0.3_eV_of_the_valence_band_top_percent": {"O 2p": 98, "the rest": 1}, "shares_within_0.3_eV_of_the_conduction_band_bottom_percent": {"O 2p": 96, "Sr 4d": 1, "P 3p": 1, "the rest": 2}, "shares_of_the_highest_filled_state_percent": {"O 2p": 98, "the rest": 1}, "shares_of_the_lowest_empty_state_percent": {"O 2p": 93, "Sr 4d": 2, "P 3p": 1, "the rest": 3}, "other_spins_edge_below_the_valence_band_top_eV": 0.22, "other_spins_edge_above_the_conduction_band_bottom_eV": 5.01, "top_and_bottom_have_opposite_spins": false}, "structure": {"cell": {"a": 10.368, "b": 5.932, "c": 7.745, "beta": 96.09}, "sites": [["Rb", "2a", 0, 0, 0], ["Rb", "4i", 0.3273, 0, 0.2993], ["Sr", "2c", 0, 0, 0.5], ["P", "4i", 0.3485, 0, 0.7537], ["O", "4i", 0.1996, 0, 0.7127], ["O", "4i", 0.3743, 0, 0.9553], ["O", "8j", 0.093, 0.2875, 0.3212]], "relaxed_in": "r²SCAN", "starting_structure": "a calculated one from the Alexandria database"}, "ground_state": {"method": "r²SCAN", "program": "our DFT code", "energy_above_hull_meV_per_atom": 44, "magnetic_order": "ferromagnetic", "kind_of_order_is_decided_in_this_method": false}, "notes_on_the_results": {"notes": ["The highest energy at which Rb 4p holds most of the states is −8.64 eV, and the next band begins 1.40 eV above that.", "The remaining notes are on the crystal's structure and ground state.", "The crystal's relaxation began in space group P-3m1 with 14 atoms in the primitive cell, and didn't keep that symmetry.", "The magnetic order is undecided, since the lowest states are too close to rank with confidence.", "The gap depends on the order: in r²SCAN and on the same k-points, another state, with opposed spins and no net moment, has a gap that is 0.12 eV wider.", "Where a spin is spread over several atoms, as here, the gap in r²SCAN was typically about half of HSE06's in our tests."]}, "run_times": {"this_property": ["Our DFT code, r²SCAN single point with density of states, 2 runs (28 atoms, 6×6×6 k-mesh, 11×11×11 k-mesh for the density of states, spin-polarised): 8.1 to 8.3 min each on 16 vCPUs (Intel Xeon).", "Of these, the runs added for the analysis of the shells (methods run: r²SCAN) used 2.2 vCPU-hours.", "Of these, the runs added for the analysis of the band edges (methods run: r²SCAN) used 2.2 vCPU-hours.", "A calculation may also rest on runs that weren't added for it."]}}